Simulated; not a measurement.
{"formula": "C10H12O8", "space_group": "P-1", "property": "Bader charges", "method": {"name": "r²SCAN+rVV10, with Bader's analysis of the density", "program": "our DFT code", "known_error": "In our tests on over 100 crystals, our DFT code's and VASP's mean charges of an element differed by 0.01 e in the median, and by about 0.3 e at most, in perchlorates, where our DFT code's match a calculation with all the electrons."}, "notes": ["Sites are numbered by element in the order of the structure's list, and are given only where an element's atoms differ by 0.05 e or more.", "A Bader charge is not an oxidation state: in a salt it's usually smaller, and in an alloy it also counts how the atoms share the space.", "Our own script averages the atoms' charges, and gives any maximum of the density on a bond between two like atoms of a non-metal or metalloid to those atoms.", "The remaining notes are on the crystal's structure and ground state.", "In a crystal of molecules, the gap in r²SCAN+rVV10 was typically 35 to 45% narrower than by G₀W₀ in our tests."], "values": {"mean_charges_e": {"C": 0.85, "H": 0.08, "O": -1.18}, "charges_of_unlike_sites_e": {"C1": 1.74, "C2": 0.02, "C3": 1.7, "C4": 0.41, "C5": 0.39, "O1": -1.22, "O2": -1.21, "O3": -1.15, "O4": -1.14}, "mean_basin_volumes_Å3": {"C": 7.4, "H": 6.3, "O": 15.6}}, "structure": {"cell": {"a": 4.859, "b": 7.148, "c": 8.566, "alpha": 107.21, "beta": 101.41, "gamma": 92.15}, "sites": [["C", "2i", 0.0745, 0.2875, 0.3159], ["C", "2i", 0.0752, 0.4224, 0.4875], ["C", "2i", 0.2372, 0.3691, 0.6322], ["C", "2i", 0.2784, 0.2246, 0.0825], ["C", "2i", 0.4085, 0.8195, 0.2876], ["H", "2i", 0.0899, 0.2465, -0.0003], ["H", "2i", 0.2806, 0.0695, 0.0721], ["H", "2i", 0.2512, 0.9004, 0.3454], ["H", "2i", 0.3102, 0.6881, 0.186], ["H", "2i", 0.4667, 0.2819, 0.0551], ["H", "2i", 0.4638, 0.086, 0.7558], ["O", "2i", 0.0926, 0.8579, 0.7497], ["O", "2i", 0.2117, 0.4368, 0.7753], ["O", "2i", 0.2805, 0.3406, 0.2527], ["O", "2i", 0.4131, 0.2373, 0.5815]], "relaxed_in": "r²SCAN+rVV10", "starting_structure": "a measured one from the Crystallography Open Database"}, "ground_state": {"method": "r²SCAN+rVV10", "program": "our DFT code", "energy_above_hull_meV_per_atom": 253, "magnetic_order": "none"}, "notes_on_the_results": {"notes": ["The remaining notes are on the crystal's structure and ground state.", "Its volume ends 5% smaller than in the measured structure from which it began. The calculation leaves out thermal and zero-point expansion.", "Another structure of this formula, a measured one (COD 2007015) in space group P-1 too, made of separate C₅H₆O₄ molecules, lies 80 meV per atom below the crystal."]}, "run_times": {"this_property": ["Our DFT code, r²SCAN+rVV10 single point with Bader charges (30 atoms, 160 k-points): 14 s on 16 vCPUs (AMD EPYC)."]}}